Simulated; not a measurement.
{"formula": "Ba3Fe2RhO9", "space_group": "P6_3mc", "property": "relaxed structure and formation energy", "method": {"name": "r²SCAN+U (U = 2.5 eV on Fe)", "program": "dft", "known_error": "On oxides and halides with a U in our tests, it missed measured formation enthalpies by 0.03 eV per atom and volumes by 1% on average. Its competing phases and elements may have used any of our builds. Put on one zero, their energies agreed within 0.13 meV per atom in nine of ten, but about one magnetic run in fifty ended in another state."}, "notes": ["A learned potential took the relaxation's first steps, and DFT finished it. No distortion of lower symmetry was looked for, except any that an order of spins or orbitals brings, so the crystal may be unstable against one.", "The hull is built from a list of measured and predicted phases of these elements, in the same method. Most of those were relaxed by a learned potential and then loosely by DFT, which in a few left the potential's cell as it was.", "The energies of the metals with a U, and of O₂, F₂ and Cl₂, each have a shift that is fitted to measured formation enthalpies.", "A label such as Ba1 counts that element's sites, in the structure's order.", "The formation energy is relative to bcc Ba, Fe's fitted energy, fcc Rh and O₂'s fitted energy.", "Our list of phases has no other structure of this formula, so none was compared.", "The calculation leaves out spin–orbit coupling, which is strong on Rh, and can change or remove the moments, and with them the order and any gap.", "r²SCAN+U can choose the wrong magnetic order, or give one to a crystal that really has none."], "caution": "Some of these results are doubtful; see the notes after them.", "structure": {"cell": {"a": 5.74, "c": 14.092}, "sites": [["Ba", "2a", 0, 0, 0], ["Ba", "2b", "1/3", "2/3", 0.1585], ["Ba", "2b", "1/3", "2/3", 0.8415], ["Fe", "2a", 0, 0, 0.2418], ["Fe", "2b", "1/3", "2/3", 0.6036], ["Rh", "2b", "1/3", "2/3", 0.4082], ["O", "6c", 0.1704, 0.8296, 0.3329], ["O", "6c", 0.166, 0.834, 0.6694], ["O", "6c", 0.4842, 0.5158, 0.4958]], "relaxed_in": "r²SCAN+U (U = 2.5 eV on Fe)", "before_relaxation": {"source": "a guess, made by putting other elements into another crystal's structure, and relaxing or resizing it with learned potentials", "space_group": "P6_3mc", "cell": {"a": 5.682, "c": 13.946}, "sites": [["Ba", "2a", 0, 0, 0], ["Ba", "2b", "1/3", "2/3", 0.1552], ["Ba", "2b", "1/3", "2/3", 0.8351], ["Fe", "2a", 0, 0, 0.249], ["Fe", "2b", "1/3", "2/3", 0.5931], ["Rh", "2b", "1/3", "2/3", 0.4025], ["O", "6c", 0.1638, 0.8362, 0.3238], ["O", "6c", 0.172, 0.828, 0.662], ["O", "6c", 0.4814, 0.5186, 0.4985]]}}, "values": {"formation_energy_eV_per_atom": -2.141, "energy_above_hull_meV_per_atom": 0, "band_gap_eV": 0.36, "gap_is_direct": true, "least_direct_gap_eV": 0.36, "density_g_per_cm3": 6.36, "volume_Å3_per_atom": 13.41, "magnetic_order": "ferrimagnetic", "kind_of_order_is_decided_in_this_method": false, "net_moment_μB_per_formula_unit": 3.0, "dimensions_of_bonding": 3, "is_polar": true, "nearest_neighbours_Å": {"Fe–O": 1.91, "Rh–O": 1.94, "Ba–O": 2.83}, "neighbours": {"Ba1, Ba2 and Ba3": "12 O at 2.83 to 2.94 Å", "Fe1 and Fe2": "6 O at 1.91 to 2.13 Å [FeO₆ octahedron, uneven bonds, angles 75 to 98°]", "Rh": "6 O at 1.94 Å [RhO₆ octahedron, angles 84 to 93°]", "O1 and O3": "1 Rh at 1.94 Å, 1 Fe at 2.13 Å (Rh–O–Fe 85 to 176°) and 4 Ba at 2.83 to 2.94 Å", "O2": "2 Fe at 1.91 and 1.94 Å (177° apart) and 4 Ba (2 at 2.87, 1 at 2.90 and 1 at 2.94 Å)"}, "shortest_distances_of_other_pairs_Å": {"Fe–Rh": 2.75, "Ba–Fe": 3.35, "Ba–Rh": 3.44, "Fe–Fe": 3.84, "Ba–Ba": 4.0}, "lowest_mixture_of_other_formulas": [{"formula": "Ba2FeRhO6", "space_group": "Fm-3m", "share_of_atoms": 0.667, "formation_energy_eV_per_atom": -2.085, "structure_is_from": "Alexandria"}, {"formula": "BaFeO3", "space_group": "R3m", "share_of_atoms": 0.333, "formation_energy_eV_per_atom": -2.208}], "energy_above_that_mixture_meV_per_atom": -15}, "notes_on_the_results": {"notes": ["Through its 12 O, Ba1 shares faces with 6 Ba, 5 Fe and 3 Rh, and corners with 12 Ba. Through its 12 O, Ba2 shares faces with 7 Ba, 6 Fe and 1 Rh, and corners with 9 Ba and 3 Rh. Through its 12 O, Ba3 shares faces with 7 Ba, 4 Fe and 3 Rh, and corners with 9 Ba and 3 Fe. Through its 6 O, Fe1 shares faces with 8 Ba, and corners with 3 Fe (Fe–O–Fe 177°) and 3 Rh. Through its 6 O, Fe2 shares faces with 7 Ba and 1 Rh, and corners with 3 Ba and 3 Fe (Fe–O–Fe 177°). Through its 6 O, Rh shares faces with 7 Ba and 1 Fe, and corners with 3 Ba and 3 Fe.", "The magnetic order is undecided, since the lowest states are too close to rank with confidence.", "Against the structure on which the magnetic orders were first compared, the lowest one's relaxation shifts atoms by up to 0.10 Å.", "Occupations of the d shells' natural orbitals, out of 1 for each spin, with U = 2.5 eV on Fe: Fe1, majority 1.00 × 3, 0.98 × 2 and minority 0.26 × 2, 0.12 × 3; Fe2, majority 0.99 × 3, 0.96 × 2 and minority 0.28 × 2, 0.13 × 3.", "The electrons with a U may settle in several states, and this is the lowest that a search found in this cell.", "The band gap is direct, at Γ. Both edges of the gap belong to the minority spin.", "The crystal has moments on Rh, which has no U, and in our tests on such compounds the gap in r²SCAN+U was typically a third of HSE06's."]}, "run_times": {"relaxation_and_ground_state": ["The learned potential PET-OMat, first guess at the structure, which DFT may not use (30 atoms): 15 s on 4 vCPUs (AMD EPYC).", "r²SCAN+U single point, 11 runs (30 atoms): from 31 s (50 k-points, light settings) to 45 s (50 k-points, spin-polarised, light settings) on 4 vCPUs (AMD EPYC), summing to 7.1 min.", "r²SCAN+U single point, 32 runs (spin-polarised): from 14 s (30 atoms, 50 k-points, light settings) to 77 s (30 atoms, 324 k-points) on 16 vCPUs (AMD EPYC), summing to 17 min.", "r²SCAN+U search for the lowest filling of the orbitals, 2 runs (30 atoms, 9 k-points, spin-polarised, light settings): 28 s to 2.8 min each on 4 vCPUs (AMD EPYC).", "r²SCAN+U relaxation, 6 runs (spin-polarised): from 35 s (30 atoms, 50 k-points, 9 steps) to 2.2 min (60 atoms, 30 k-points, 8 steps) on 16 vCPUs (AMD EPYC), summing to 7.4 min.", "r²SCAN+U single point with band energies, 2 runs (30 atoms, 147 k-points, spin-polarised): 32 s (bands at 8 k-points) and 55 s (bands at 50 k-points) on 16 vCPUs (AMD EPYC).", "Together these used 7.5 vCPU-hours."]}}